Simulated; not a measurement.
{"material": "amorphous Hf₀.₈Al₀.₂O₁.₉ on 4H-SiC", "family": "amorphous insulators on GaN and silicon carbide", "design": {"channel": "4H-SiC", "host": "Hf", "guest": "Al", "share": 0.2, "nitrogen": 0}, "what": "one periodic stack of amorphous Hf₀.₈Al₀.₂O₁.₉ and 4H-SiC(0001), with two interfaces", "formula": "Al6Hf24C120H24O69Si120", "method": "Quenched from the melt with the learned potential PET-MAD, and partly relaxed in r²SCAN with the channel's inner planes held. The barriers use this stack's line-up, HSE06 edges for the channel, and dielectric-dependent PBE0 edges for the vibrating glass. The channel is two mirrored halves, whose backs are capped with hydrogen and face each other across a gap.", "check_against_measurements": {"summary": "Barriers for holes were compared with 18 photoemission values from three groups, mostly of simple oxides on GaN. A change of insulator within one group's values was 0.63 eV off, against 1.03 eV for predicting no change, but among the metal oxides alone it was hardly better than predicting no change. Barriers for electrons failed the same check (1.6 eV off, no better than no change), and oxynitrides, the interface's own dipole and the other properties are unchecked.", "properties": {"barrier for holes": {"bar": "missed, with an error in a change of 0.63 eV, where 0.5 was allowed and predicting no change gives 1.03", "least_change_taken_as_resolved": "0.65 eV"}}, "failed": {"barrier for electrons": "an error in a change of 1.63 eV, against a bar of 0.50 and 1.60 for predicting no change"}}, "known_limit": "Against 12 measured cases on GaN and SiC, ten of this method's conduction edges were within about 0.8 eV, as often high as low. MgO's was about 3 eV too low, and that of an oxide of Al and Ti 1.5 eV too high. So a change in the barrier for electrons between insulators was no better than predicting none.", "caveats": ["By our own rule, a cell is partly crystallised if its cations' strongest Bragg peak is over half a perfect crystal's. Glassy ones have 0.15 to 0.4 of it, and some lie between.", "The hybrid's gaps of these glasses can miss those of real films by about 2 eV either way. Silica's is 9.9 eV against a measured 8.9 (Afanas'ev and Stesmans, 2000), and MgO's barriers on GaN are 2.3 eV for holes and 0.1 for electrons, against a measured 1.2 and 2.8 (Supardan and colleagues, 2019)."], "against_photoemission": "This very pair wasn't compared. In the check's HfO₂ on 4H-SiC, the insulator's conduction edge over the channel's valence edge is 0.23 eV above one group's measured value, and the barrier for holes is 0.57 eV above one group's measured value. This design may miss by another amount.", "quench_ps": 13.8, "partly_crystallised": false, "strongest_bragg_peak_of_the_cations": 0.415, "barriers_ev": {"electrons": 0.84, "holes": 2.413}, "r2scan_gap_at_one_k_point_ev": 2.798, "largest_force_left_ev_angstrom": 0.094, "structure_from_learned_potential": {"lattice_angstrom": [[9.228, 5.328, 0.0], [-9.228, 5.328, 0.0], [0.0, 0.0, 43.289]], "sites_fractional": [["Si", 0.9935, 0.4965, 0.6312], ["Si", 0.1658, 0.8284, 0.6312], ["Si", 0.0034, 0.9981, 0.6338], ["Si", 0.1629, 0.3335, 0.6314], ["Si", 0.3279, 0.663, 0.6324], ["Si", 0.3303, 0.1613, 0.632], ["Si", 0.4955, 0.4982, 0.6327], ["Si", 0.6656, 0.8346, 0.6365], ["Si", 0.5017, 0.9976, 0.6354], ["Si", 0.661, 0.3321, 0.6318], ["Si", 0.8276, 0.6681, 0.6351], ["Si", 0.8359, 0.1667, 0.6344], ["C", 0.1616, 0.6617, 0.6172], ["C", 0.3346, 0.9978, 0.6186], ["C", 0.1658, 0.1659, 0.6186], ["C", 0.3308, 0.4981, 0.6179], ["C", 0.4987, 0.8313, 0.6197], ["C", 0.4954, 0.3303, 0.6178], ["C", 0.6628, 0.6674, 0.6198], ["C", 0.8346, 0.9991, 0.6202], ["C", 0.6677, 0.1665, 0.6198], ["C", 0.828, 0.5007, 0.619], ["C", 0.9976, 0.8306, 0.6191], ["C", 0.9961, 0.3315, 0.6175], ["Si", 0.1658, 0.6657, 0.5743], ["Si", 0.3343, 0.9998, 0.575], ["Si", 0.1663, 0.1663, 0.5748], ["Si", 0.3332, 0.4999, 0.5746], ["Si", 0.5002, 0.8331, 0.5757], ["Si", 0.4991, 0.3327, 0.5745], ["Si", 0.666, 0.6675, 0.5757], ["Si", 0.8333, 0.9996, 0.5758], ["Si", 0.6669, 0.1663, 0.5755], ["Si", 0.8323, 0.5006, 0.575], ["Si", 0.9988, 0.8327, 0.5752], ["Si", 0.9989, 0.3326, 0.5744], ["C", 0.1667, 0.5, 0.5605], ["C", 0.3333, 0.8333, 0.5605], ["C", 0.1667, 1.0, 0.5605], ["C", 0.3333, 0.3333, 0.5605], ["C", 0.5, 0.6667, 0.5605], ["C", 0.5, 0.1667, 0.5605], ["C", 0.6667, 0.5, 0.5605], ["C", 0.8333, 0.8333, 0.5605], ["C", 0.6667, 1.0, 0.5605], ["C", 0.8333, 0.3333, 0.5605], ["C", 0.0, 0.6667, 0.5605], ["C", 0.0, 0.1667, 0.5605], ["Si", 0.1667, 0.5, 0.5167], ["Si", 0.3333, 0.8333, 0.5167], ["Si", 0.1667, 1.0, 0.5167], ["Si", 0.3333, 0.3333, 0.5167], ["Si", 0.5, 0.6667, 0.5167], ["Si", 0.5, 0.1667, 0.5167], ["Si", 0.6667, 0.5, 0.5167], ["Si", 0.8333, 0.8333, 0.5167], ["Si", 0.6667, 1.0, 0.5167], ["Si", 0.8333, 0.3333, 0.5167], ["Si", 0.0, 0.6667, 0.5167], ["Si", 0.0, 0.1667, 0.5167], ["C", 0.1667, 0.6667, 0.5022], ["C", 0.3333, 0.0, 0.5022], ["C", 0.1667, 0.1667, 0.5022], ["C", 0.3333, 0.5, 0.5022], ["C", 0.5, 0.8333, 0.5022], ["C", 0.5, 0.3333, 0.5022], ["C", 0.6667, 0.6667, 0.5022], ["C", 0.8333, 0.0, 0.5022], ["C", 0.6667, 0.1667, 0.5022], ["C", 0.8333, 0.5, 0.5022], ["C", 0.0, 0.8333, 0.5022], ["C", 0.0, 0.3333, 0.5022], ["Si", 0.1667, 0.6667, 0.4585], ["Si", 0.3333, 0.0, 0.4585], ["Si", 0.1667, 0.1667, 0.4585], ["Si", 0.3333, 0.5, 0.4585], ["Si", 0.5, 0.8333, 0.4585], ["Si", 0.5, 0.3333, 0.4585], ["Si", 0.6667, 0.6667, 0.4585], ["Si", 0.8333, 0.0, 0.4585], ["Si", 0.6667, 0.1667, 0.4585], ["Si", 0.8333, 0.5, 0.4585], ["Si", 0.0, 0.8333, 0.4585], ["Si", 0.0, 0.3333, 0.4585], ["C", 1.0, 0.5, 0.4441], ["C", 0.1667, 0.8333, 0.4441], ["C", 0.0, 0.0, 0.4441], ["C", 0.1667, 0.3333, 0.4441], ["C", 0.3333, 0.6667, 0.4441], ["C", 0.3333, 0.1667, 0.4441], ["C", 0.5, 0.5, 0.4441], ["C", 0.6667, 0.8333, 0.4441], ["C", 0.5, 1.0, 0.4441], ["C", 0.6667, 0.3333, 0.4441], ["C", 0.8333, 0.6667, 0.4441], ["C", 0.8333, 0.1667, 0.4441], ["Si", 1.0, 0.5, 0.4004], ["Si", 0.1667, 0.8333, 0.4004], ["Si", 0.0, 0.0, 0.4004], ["Si", 0.1667, 0.3333, 0.4004], ["Si", 0.3333, 0.6667, 0.4004], ["Si", 0.3333, 0.1667, 0.4004], ["Si", 0.5, 0.5, 0.4004], ["Si", 0.6667, 0.8333, 0.4004], ["Si", 0.5, 1.0, 0.4004], ["Si", 0.6667, 0.3333, 0.4004], ["Si", 0.8333, 0.6667, 0.4004], ["Si", 0.8333, 0.1667, 0.4004], ["C", 0.1667, 0.6667, 0.3858], ["C", 0.3333, 0.0, 0.3858], ["C", 0.1667, 0.1667, 0.3858], ["C", 0.3333, 0.5, 0.3858], ["C", 0.5, 0.8333, 0.3858], ["C", 0.5, 0.3333, 0.3858], ["C", 0.6667, 0.6667, 0.3858], ["C", 0.8333, 0.0, 0.3858], ["C", 0.6667, 0.1667, 0.3858], ["C", 0.8333, 0.5, 0.3858], ["C", 0.0, 0.8333, 0.3858], ["C", 0.0, 0.3333, 0.3858], ["H", 0.1667, 0.6667, 0.3611], ["H", 0.3333, 0.0, 0.3611], ["H", 0.1667, 0.1667, 0.3611], ["H", 0.3333, 0.5, 0.3611], ["H", 0.5, 0.8333, 0.3611], ["H", 0.5, 0.3333, 0.3611], ["H", 0.6667, 0.6667, 0.3611], ["H", 0.8333, 0.0, 0.3611], ["H", 0.6667, 0.1667, 0.3611], ["H", 0.8333, 0.5, 0.3611], ["H", 0.0, 0.8333, 0.3611], ["H", 0.0, 0.3333, 0.3611], ["Si", 0.0036, 0.5022, 0.0001], ["Si", 0.1683, 0.8377, 0.0028], ["Si", 0.9986, 0.9989, 0.0003], ["Si", 0.1688, 0.3337, 0.998], ["Si", 0.3343, 0.6755, 0.9972], ["Si", 0.3316, 0.1676, 0.0017], ["Si", 0.4963, 0.4997, 0.9969], ["Si", 0.6675, 0.8358, 0.9988], ["Si", 0.5017, 0.0074, 0.0009], ["Si", 0.6726, 0.3405, 0.0023], ["Si", 0.8378, 0.6669, 0.9992], ["Si", 0.8369, 0.1696, 0.0001], ["C", 0.1684, 0.6696, 0.0143], ["C", 0.335, 0.0028, 0.0161], ["C", 0.1647, 0.1666, 0.0146], ["C", 0.3338, 0.5057, 0.0124], ["C", 0.5018, 0.838, 0.0133], ["C", 0.5013, 0.3367, 0.0143], ["C", 0.6673, 0.6666, 0.0118], ["C", 0.8333, 0.0007, 0.0145], ["C", 0.6698, 0.1708, 0.0145], ["C", 0.8381, 0.5041, 0.0153], ["C", 0.9996, 0.8339, 0.0151], ["C", 0.0031, 0.3352, 0.0139], ["Si", 0.1673, 0.6667, 0.0581], ["Si", 0.3338, 0.0005, 0.059], ["Si", 0.1659, 0.1668, 0.0581], ["Si", 0.3335, 0.5014, 0.0569], ["Si", 0.5002, 0.8337, 0.0576], ["Si", 0.5001, 0.3345, 0.0581], ["Si", 0.6665, 0.6663, 0.057], ["Si", 0.8333, 0.0001, 0.0581], ["Si", 0.6673, 0.1671, 0.0584], ["Si", 0.8344, 0.501, 0.0586], ["Si", 0.9995, 0.8333, 0.0585], ["Si", 0.0009, 0.3336, 0.0578], ["C", 0.1667, 0.5, 0.0726], ["C", 0.3333, 0.8333, 0.0726], ["C", 0.1667, 1.0, 0.0726], ["C", 0.3333, 0.3333, 0.0726], ["C", 0.5, 0.6667, 0.0726], ["C", 0.5, 0.1667, 0.0726], ["C", 0.6667, 0.5, 0.0726], ["C", 0.8333, 0.8333, 0.0726], ["C", 0.6667, 1.0, 0.0726], ["C", 0.8333, 0.3333, 0.0726], ["C", 0.0, 0.6667, 0.0726], ["C", 0.0, 0.1667, 0.0726], ["Si", 0.1667, 0.5, 0.1163], ["Si", 0.3333, 0.8333, 0.1163], ["Si", 0.1667, 1.0, 0.1163], ["Si", 0.3333, 0.3333, 0.1163], ["Si", 0.5, 0.6667, 0.1163], ["Si", 0.5, 0.1667, 0.1163], ["Si", 0.6667, 0.5, 0.1163], ["Si", 0.8333, 0.8333, 0.1163], ["Si", 0.6667, 1.0, 0.1163], ["Si", 0.8333, 0.3333, 0.1163], ["Si", 0.0, 0.6667, 0.1163], ["Si", 0.0, 0.1667, 0.1163], ["C", 0.1667, 0.6667, 0.1309], ["C", 0.3333, 0.0, 0.1309], ["C", 0.1667, 0.1667, 0.1309], ["C", 0.3333, 0.5, 0.1309], ["C", 0.5, 0.8333, 0.1309], ["C", 0.5, 0.3333, 0.1309], ["C", 0.6667, 0.6667, 0.1309], ["C", 0.8333, 0.0, 0.1309], ["C", 0.6667, 0.1667, 0.1309], ["C", 0.8333, 0.5, 0.1309], ["C", 0.0, 0.8333, 0.1309], ["C", 0.0, 0.3333, 0.1309], ["Si", 0.1667, 0.6667, 0.1745], ["Si", 0.3333, 0.0, 0.1745], ["Si", 0.1667, 0.1667, 0.1745], ["Si", 0.3333, 0.5, 0.1745], ["Si", 0.5, 0.8333, 0.1745], ["Si", 0.5, 0.3333, 0.1745], ["Si", 0.6667, 0.6667, 0.1745], ["Si", 0.8333, 0.0, 0.1745], ["Si", 0.6667, 0.1667, 0.1745], ["Si", 0.8333, 0.5, 0.1745], ["Si", 0.0, 0.8333, 0.1745], ["Si", 0.0, 0.3333, 0.1745], ["C", 1.0, 0.5, 0.1889], ["C", 0.1667, 0.8333, 0.1889], ["C", 0.0, 0.0, 0.1889], ["C", 0.1667, 0.3333, 0.1889], ["C", 0.3333, 0.6667, 0.1889], ["C", 0.3333, 0.1667, 0.1889], ["C", 0.5, 0.5, 0.1889], ["C", 0.6667, 0.8333, 0.1889], ["C", 0.5, 1.0, 0.1889], ["C", 0.6667, 0.3333, 0.1889], ["C", 0.8333, 0.6667, 0.1889], ["C", 0.8333, 0.1667, 0.1889], ["Si", 1.0, 0.5, 0.2327], ["Si", 0.1667, 0.8333, 0.2327], ["Si", 0.0, 0.0, 0.2327], ["Si", 0.1667, 0.3333, 0.2327], ["Si", 0.3333, 0.6667, 0.2327], ["Si", 0.3333, 0.1667, 0.2327], ["Si", 0.5, 0.5, 0.2327], ["Si", 0.6667, 0.8333, 0.2327], ["Si", 0.5, 1.0, 0.2327], ["Si", 0.6667, 0.3333, 0.2327], ["Si", 0.8333, 0.6667, 0.2327], ["Si", 0.8333, 0.1667, 0.2327], ["C", 0.1667, 0.6667, 0.2472], ["C", 0.3333, 0.0, 0.2472], ["C", 0.1667, 0.1667, 0.2472], ["C", 0.3333, 0.5, 0.2472], ["C", 0.5, 0.8333, 0.2472], ["C", 0.5, 0.3333, 0.2472], ["C", 0.6667, 0.6667, 0.2472], ["C", 0.8333, 0.0, 0.2472], ["C", 0.6667, 0.1667, 0.2472], ["C", 0.8333, 0.5, 0.2472], ["C", 0.0, 0.8333, 0.2472], ["C", 0.0, 0.3333, 0.2472], ["H", 0.1667, 0.6667, 0.2719], ["H", 0.3333, 0.0, 0.2719], ["H", 0.1667, 0.1667, 0.2719], ["H", 0.3333, 0.5, 0.2719], ["H", 0.5, 0.8333, 0.2719], ["H", 0.5, 0.3333, 0.2719], ["H", 0.6667, 0.6667, 0.2719], ["H", 0.8333, 0.0, 0.2719], ["H", 0.6667, 0.1667, 0.2719], ["H", 0.8333, 0.5, 0.2719], ["H", 0.0, 0.8333, 0.2719], ["H", 0.0, 0.3333, 0.2719], ["Hf", 0.9348, 0.6343, 0.7552], ["O", 0.5217, 0.0018, 0.6726], ["Hf", 0.0812, 0.3407, 0.876], ["O", 0.1676, 0.8348, 0.908], ["O", 0.2966, 0.6271, 0.7295], ["Hf", 0.8567, 0.4633, 0.93], ["O", 0.0474, 0.1114, 0.806], ["O", 0.3335, 0.1657, 0.9643], ["O", 0.5674, 0.8844, 0.7435], ["Hf", 0.0362, 0.159, 0.7018], ["O", 0.6433, 0.3366, 0.6706], ["O", 0.2431, 0.4247, 0.9029], ["O", 0.5309, 0.2127, 0.791], ["O", 0.3015, 0.6416, 0.669], ["O", 0.1357, 0.0759, 0.7302], ["O", 0.1729, 0.8534, 0.9643], ["Hf", 0.3919, 0.1899, 0.8709], ["Hf", 0.669, 0.007, 0.7049], ["Hf", 0.0139, 0.4769, 0.8094], ["O", 0.7065, 0.0402, 0.9027], ["O", 0.9337, 0.3581, 0.9018], ["O", 0.4283, 0.6491, 0.7776], ["O", 0.8174, 0.6732, 0.6725], ["Hf", 0.8606, 0.1271, 0.8138], ["Hf", 0.372, 0.4814, 0.7437], ["O", 0.5688, 0.6266, 0.7265], ["O", 0.9038, 0.6388, 0.9034], ["O", 0.4016, 0.2955, 0.9112], ["Hf", 0.5049, 0.2148, 0.9377], ["O", 0.6779, 0.3131, 0.9064], ["O", 0.4363, 0.3216, 0.7255], ["Hf", 0.6463, 0.4339, 0.8155], ["Al", 0.4785, 0.3252, 0.6865], ["O", 0.8477, 0.1696, 0.6731], ["Al", 0.0123, 0.0113, 0.8674], ["O", 0.0334, 0.0082, 0.6719], ["Al", 0.3235, 0.3855, 0.9347], ["O", 0.9303, 0.1226, 0.8603], ["O", 0.8345, 0.7816, 0.7411], ["Al", 0.5011, 0.0739, 0.8206], ["O", 0.8385, 0.1636, 0.9622], ["Hf", 0.8135, 0.0048, 0.9351], ["O", 0.6929, 0.194, 0.722], ["Hf", 0.3292, 0.8673, 0.9344], ["Hf", 0.8068, 0.3796, 0.7037], ["O", 0.0657, 0.6525, 0.8413], ["O", 0.4911, 0.0258, 0.9624], ["O", 0.0012, 0.5025, 0.9624], ["Hf", 0.648, 0.7503, 0.7678], ["O", 0.9421, 0.9463, 0.9053], ["O", 0.3259, 0.016, 0.8423], ["Hf", 0.0058, 0.826, 0.9324], ["O", 0.1718, 0.3541, 0.7243], ["O", 0.9825, 0.9776, 0.9621], ["Al", 0.9327, 0.6751, 0.8624], ["Hf", 0.1516, 0.5077, 0.6983], ["O", 0.488, 0.4791, 0.6703], ["O", 0.1753, 0.8266, 0.6682], ["O", 0.8411, 0.4798, 0.7915], ["O", 0.8955, 0.3282, 0.8436], ["O", 0.3601, 0.9944, 0.7336], ["O", 0.1872, 0.173, 0.8629], ["Hf", 0.3793, 0.1645, 0.7596], ["O", 0.584, 0.2327, 0.8499], ["O", 0.6721, 0.847, 0.9606], ["O", 0.6755, 0.8514, 0.6742], ["O", 0.1444, 0.3343, 0.6691], ["O", 0.1776, 0.3246, 0.9609], ["O", 0.9587, 0.2943, 0.7866], ["O", 0.3236, 0.3263, 0.7767], ["O", 0.7979, 0.9366, 0.7885], ["O", 0.0814, 0.7861, 0.7282], ["O", 0.4333, 0.3463, 0.8366], ["O", 0.1747, 0.4239, 0.8339], ["O", 0.6866, 0.3511, 0.9638], ["Hf", 0.1984, 0.9519, 0.7029], ["O", 0.3833, 0.9052, 0.7989], ["Hf", 0.998, 0.9682, 0.7688], ["O", 0.9891, 0.4902, 0.729], ["O", 0.7627, 0.5557, 0.8482], ["O", 0.3343, 0.7101, 0.9596], ["Al", 0.7341, 0.6637, 0.708], ["Hf", 0.734, 0.2025, 0.8753], ["O", 0.9794, 0.791, 0.7893], ["O", 0.9781, 0.4805, 0.6694], ["O", 0.2104, 0.0268, 0.7855], ["Hf", 0.1671, 0.8473, 0.8155], ["O", 0.4305, 0.0585, 0.9053], ["O", 0.3363, 0.1603, 0.671], ["O", 0.8599, 0.663, 0.9609], ["O", 0.0147, 0.8627, 0.8508], ["O", 0.8664, 0.0541, 0.7268], ["Hf", 0.2379, 0.2876, 0.8185], ["O", 0.6593, 0.0622, 0.831], ["Hf", 0.3625, 0.7922, 0.7598], ["O", 0.1402, 0.6696, 0.7822], ["O", 0.6356, 0.5768, 0.7883], ["O", 0.4789, 0.4824, 0.9593], ["O", 0.7603, 0.5196, 0.7244]]}, "structure_after_r2scan": {"lattice_angstrom": [[9.228, 5.328, 0.0], [-9.228, 5.328, 0.0], [0.0, 0.0, 43.289]], "sites_fractional": [["Si", 0.9939, 0.4961, 0.6313], ["Si", 0.1659, 0.8283, 0.6314], ["Si", 0.0037, 0.9977, 0.6337], ["Si", 0.1634, 0.3332, 0.6313], ["Si", 0.3284, 0.6625, 0.6325], ["Si", 0.3307, 0.1611, 0.6321], ["Si", 0.4961, 0.4977, 0.6329], ["Si", 0.6658, 0.8338, 0.6363], ["Si", 0.5016, 0.9972, 0.6353], ["Si", 0.6618, 0.3318, 0.6319], ["Si", 0.8284, 0.6677, 0.635], ["Si", 0.8362, 0.1662, 0.6343], ["C", 0.1622, 0.6618, 0.6174], ["C", 0.3345, 0.9974, 0.6188], ["C", 0.1664, 0.1658, 0.6186], ["C", 0.3316, 0.498, 0.618], ["C", 0.4987, 0.831, 0.6198], ["C", 0.4961, 0.3301, 0.618], ["C", 0.6632, 0.6667, 0.6198], ["C", 0.8348, 0.9986, 0.6203], ["C", 0.6678, 0.1662, 0.62], ["C", 0.8287, 0.5003, 0.6192], ["C", 0.998, 0.8303, 0.619], ["C", 0.9967, 0.3313, 0.6175], ["Si", 0.1658, 0.6656, 0.5744], ["Si", 0.3343, 0.9997, 0.575], ["Si", 0.1666, 0.1664, 0.5748], ["Si", 0.3334, 0.4998, 0.5747], ["Si", 0.5, 0.8328, 0.5758], ["Si", 0.4991, 0.3326, 0.5746], ["Si", 0.6659, 0.6672, 0.5757], ["Si", 0.8335, 0.9995, 0.5758], ["Si", 0.6671, 0.1663, 0.5755], ["Si", 0.8324, 0.5005, 0.5751], ["Si", 0.9989, 0.8325, 0.5752], ["Si", 0.999, 0.3326, 0.5744], ["C", 0.1667, 0.5, 0.5605], ["C", 0.3333, 0.8333, 0.5605], ["C", 0.1667, 1.0, 0.5605], ["C", 0.3333, 0.3333, 0.5605], ["C", 0.5, 0.6667, 0.5605], ["C", 0.5, 0.1667, 0.5605], ["C", 0.6667, 0.5, 0.5605], ["C", 0.8333, 0.8333, 0.5605], ["C", 0.6667, 1.0, 0.5605], ["C", 0.8333, 0.3333, 0.5605], ["C", 0.0, 0.6667, 0.5605], ["C", 0.0, 0.1667, 0.5605], ["Si", 0.1667, 0.5, 0.5167], ["Si", 0.3333, 0.8333, 0.5167], ["Si", 0.1667, 1.0, 0.5167], ["Si", 0.3333, 0.3333, 0.5167], ["Si", 0.5, 0.6667, 0.5167], ["Si", 0.5, 0.1667, 0.5167], ["Si", 0.6667, 0.5, 0.5167], ["Si", 0.8333, 0.8333, 0.5167], ["Si", 0.6667, 1.0, 0.5167], ["Si", 0.8333, 0.3333, 0.5167], ["Si", 0.0, 0.6667, 0.5167], ["Si", 0.0, 0.1667, 0.5167], ["C", 0.1667, 0.6667, 0.5022], ["C", 0.3333, 0.0, 0.5022], ["C", 0.1667, 0.1667, 0.5022], ["C", 0.3333, 0.5, 0.5022], ["C", 0.5, 0.8333, 0.5022], ["C", 0.5, 0.3333, 0.5022], ["C", 0.6667, 0.6667, 0.5022], ["C", 0.8333, 0.0, 0.5022], ["C", 0.6667, 0.1667, 0.5022], ["C", 0.8333, 0.5, 0.5022], ["C", 0.0, 0.8333, 0.5022], ["C", 0.0, 0.3333, 0.5022], ["Si", 0.1667, 0.6667, 0.4585], ["Si", 0.3333, 0.0, 0.4585], ["Si", 0.1667, 0.1667, 0.4585], ["Si", 0.3333, 0.5, 0.4585], ["Si", 0.5, 0.8333, 0.4585], ["Si", 0.5, 0.3333, 0.4585], ["Si", 0.6667, 0.6667, 0.4585], ["Si", 0.8333, 0.0, 0.4585], ["Si", 0.6667, 0.1667, 0.4585], ["Si", 0.8333, 0.5, 0.4585], ["Si", 0.0, 0.8333, 0.4585], ["Si", 0.0, 0.3333, 0.4585], ["C", 1.0, 0.5, 0.4441], ["C", 0.1667, 0.8333, 0.4441], ["C", 0.0, 0.0, 0.4441], ["C", 0.1667, 0.3333, 0.4441], ["C", 0.3333, 0.6667, 0.4441], ["C", 0.3333, 0.1667, 0.4441], ["C", 0.5, 0.5, 0.4441], ["C", 0.6667, 0.8333, 0.4441], ["C", 0.5, 1.0, 0.4441], ["C", 0.6667, 0.3333, 0.4441], ["C", 0.8333, 0.6667, 0.4441], ["C", 0.8333, 0.1667, 0.4441], ["Si", 1.0, 0.5, 0.4004], ["Si", 0.1667, 0.8333, 0.4004], ["Si", 0.0, 0.0, 0.4004], ["Si", 0.1667, 0.3333, 0.4004], ["Si", 0.3333, 0.6667, 0.4004], ["Si", 0.3333, 0.1667, 0.4004], ["Si", 0.5, 0.5, 0.4004], ["Si", 0.6667, 0.8333, 0.4004], ["Si", 0.5, 1.0, 0.4004], ["Si", 0.6667, 0.3333, 0.4004], ["Si", 0.8333, 0.6667, 0.4004], ["Si", 0.8333, 0.1667, 0.4004], ["C", 0.1667, 0.6667, 0.3858], ["C", 0.3333, 0.0, 0.3858], ["C", 0.1667, 0.1667, 0.3858], ["C", 0.3333, 0.5, 0.3858], ["C", 0.5, 0.8333, 0.3858], ["C", 0.5, 0.3333, 0.3858], ["C", 0.6667, 0.6667, 0.3858], ["C", 0.8333, 0.0, 0.3858], ["C", 0.6667, 0.1667, 0.3858], ["C", 0.8333, 0.5, 0.3858], ["C", 0.0, 0.8333, 0.3858], ["C", 0.0, 0.3333, 0.3858], ["H", 0.1667, 0.6667, 0.3611], ["H", 0.3333, 0.0, 0.3611], ["H", 0.1667, 0.1667, 0.3611], ["H", 0.3333, 0.5, 0.3611], ["H", 0.5, 0.8333, 0.3611], ["H", 0.5, 0.3333, 0.3611], ["H", 0.6667, 0.6667, 0.3611], ["H", 0.8333, 0.0, 0.3611], ["H", 0.6667, 0.1667, 0.3611], ["H", 0.8333, 0.5, 0.3611], ["H", 0.0, 0.8333, 0.3611], ["H", 0.0, 0.3333, 0.3611], ["Si", 0.0027, 0.5008, 1.0], ["Si", 0.1679, 0.8369, 0.0027], ["Si", 0.9991, 0.9984, 0.0004], ["Si", 0.1691, 0.333, 0.9983], ["Si", 0.3339, 0.6737, 0.9975], ["Si", 0.3318, 0.1668, 0.0018], ["Si", 0.4962, 0.499, 0.9971], ["Si", 0.6676, 0.8353, 0.9988], ["Si", 0.5008, 0.0055, 0.001], ["Si", 0.672, 0.3393, 0.0022], ["Si", 0.8372, 0.6661, 0.9992], ["Si", 0.837, 0.1686, 0.0002], ["C", 0.1678, 0.6686, 0.0143], ["C", 0.3345, 0.0018, 0.0161], ["C", 0.1651, 0.166, 0.0147], ["C", 0.3337, 0.5048, 0.0127], ["C", 0.5018, 0.8369, 0.0133], ["C", 0.5014, 0.3362, 0.0144], ["C", 0.6672, 0.6662, 0.0118], ["C", 0.8334, 0.0002, 0.0146], ["C", 0.6695, 0.1697, 0.0145], ["C", 0.8374, 0.503, 0.0153], ["C", 0.9997, 0.8333, 0.0151], ["C", 0.0032, 0.3346, 0.0139], ["Si", 0.167, 0.6664, 0.058], ["Si", 0.3335, 0.0002, 0.0589], ["Si", 0.1658, 0.1664, 0.0581], ["Si", 0.3333, 0.5012, 0.057], ["Si", 0.5001, 0.8335, 0.0576], ["Si", 0.5001, 0.3343, 0.058], ["Si", 0.6664, 0.6661, 0.057], ["Si", 0.8333, 0.9999, 0.058], ["Si", 0.6671, 0.1668, 0.0583], ["Si", 0.8342, 0.5008, 0.0585], ["Si", 0.9994, 0.833, 0.0585], ["Si", 0.0009, 0.3334, 0.0577], ["C", 0.1667, 0.5, 0.0726], ["C", 0.3333, 0.8333, 0.0726], ["C", 0.1667, 1.0, 0.0726], ["C", 0.3333, 0.3333, 0.0726], ["C", 0.5, 0.6667, 0.0726], ["C", 0.5, 0.1667, 0.0726], ["C", 0.6667, 0.5, 0.0726], ["C", 0.8333, 0.8333, 0.0726], ["C", 0.6667, 1.0, 0.0726], ["C", 0.8333, 0.3333, 0.0726], ["C", 0.0, 0.6667, 0.0726], ["C", 0.0, 0.1667, 0.0726], ["Si", 0.1667, 0.5, 0.1163], ["Si", 0.3333, 0.8333, 0.1163], ["Si", 0.1667, 1.0, 0.1163], ["Si", 0.3333, 0.3333, 0.1163], ["Si", 0.5, 0.6667, 0.1163], ["Si", 0.5, 0.1667, 0.1163], ["Si", 0.6667, 0.5, 0.1163], ["Si", 0.8333, 0.8333, 0.1163], ["Si", 0.6667, 1.0, 0.1163], ["Si", 0.8333, 0.3333, 0.1163], ["Si", 0.0, 0.6667, 0.1163], ["Si", 0.0, 0.1667, 0.1163], ["C", 0.1667, 0.6667, 0.1309], ["C", 0.3333, 0.0, 0.1309], ["C", 0.1667, 0.1667, 0.1309], ["C", 0.3333, 0.5, 0.1309], ["C", 0.5, 0.8333, 0.1309], ["C", 0.5, 0.3333, 0.1309], ["C", 0.6667, 0.6667, 0.1309], ["C", 0.8333, 0.0, 0.1309], ["C", 0.6667, 0.1667, 0.1309], ["C", 0.8333, 0.5, 0.1309], ["C", 0.0, 0.8333, 0.1309], ["C", 0.0, 0.3333, 0.1309], ["Si", 0.1667, 0.6667, 0.1745], ["Si", 0.3333, 0.0, 0.1745], ["Si", 0.1667, 0.1667, 0.1745], ["Si", 0.3333, 0.5, 0.1745], ["Si", 0.5, 0.8333, 0.1745], ["Si", 0.5, 0.3333, 0.1745], ["Si", 0.6667, 0.6667, 0.1745], ["Si", 0.8333, 0.0, 0.1745], ["Si", 0.6667, 0.1667, 0.1745], ["Si", 0.8333, 0.5, 0.1745], ["Si", 0.0, 0.8333, 0.1745], ["Si", 0.0, 0.3333, 0.1745], ["C", 1.0, 0.5, 0.1889], ["C", 0.1667, 0.8333, 0.1889], ["C", 0.0, 0.0, 0.1889], ["C", 0.1667, 0.3333, 0.1889], ["C", 0.3333, 0.6667, 0.1889], ["C", 0.3333, 0.1667, 0.1889], ["C", 0.5, 0.5, 0.1889], ["C", 0.6667, 0.8333, 0.1889], ["C", 0.5, 1.0, 0.1889], ["C", 0.6667, 0.3333, 0.1889], ["C", 0.8333, 0.6667, 0.1889], ["C", 0.8333, 0.1667, 0.1889], ["Si", 1.0, 0.5, 0.2327], ["Si", 0.1667, 0.8333, 0.2327], ["Si", 0.0, 0.0, 0.2327], ["Si", 0.1667, 0.3333, 0.2327], ["Si", 0.3333, 0.6667, 0.2327], ["Si", 0.3333, 0.1667, 0.2327], ["Si", 0.5, 0.5, 0.2327], ["Si", 0.6667, 0.8333, 0.2327], ["Si", 0.5, 1.0, 0.2327], ["Si", 0.6667, 0.3333, 0.2327], ["Si", 0.8333, 0.6667, 0.2327], ["Si", 0.8333, 0.1667, 0.2327], ["C", 0.1667, 0.6667, 0.2472], ["C", 0.3333, 0.0, 0.2472], ["C", 0.1667, 0.1667, 0.2472], ["C", 0.3333, 0.5, 0.2472], ["C", 0.5, 0.8333, 0.2472], ["C", 0.5, 0.3333, 0.2472], ["C", 0.6667, 0.6667, 0.2472], ["C", 0.8333, 0.0, 0.2472], ["C", 0.6667, 0.1667, 0.2472], ["C", 0.8333, 0.5, 0.2472], ["C", 0.0, 0.8333, 0.2472], ["C", 0.0, 0.3333, 0.2472], ["H", 0.1667, 0.6667, 0.2719], ["H", 0.3333, 0.0, 0.2719], ["H", 0.1667, 0.1667, 0.2719], ["H", 0.3333, 0.5, 0.2719], ["H", 0.5, 0.8333, 0.2719], ["H", 0.5, 0.3333, 0.2719], ["H", 0.6667, 0.6667, 0.2719], ["H", 0.8333, 0.0, 0.2719], ["H", 0.6667, 0.1667, 0.2719], ["H", 0.8333, 0.5, 0.2719], ["H", 0.0, 0.8333, 0.2719], ["H", 0.0, 0.3333, 0.2719], ["Hf", 0.9363, 0.6346, 0.7549], ["O", 0.5205, 0.0013, 0.6728], ["Hf", 0.0808, 0.339, 0.8756], ["O", 0.1659, 0.8285, 0.908], ["O", 0.2962, 0.6251, 0.7296], ["Hf", 0.8552, 0.4603, 0.9298], ["O", 0.048, 0.1118, 0.8057], ["O", 0.3346, 0.1654, 0.9644], ["O", 0.5682, 0.8833, 0.7429], ["Hf", 0.0372, 0.1574, 0.7016], ["O", 0.6448, 0.3363, 0.6708], ["O", 0.2402, 0.4179, 0.9032], ["O", 0.5325, 0.212, 0.7913], ["O", 0.3032, 0.6412, 0.6693], ["O", 0.1383, 0.076, 0.7302], ["O", 0.1731, 0.8522, 0.9643], ["Hf", 0.3933, 0.1887, 0.8709], ["Hf", 0.6698, 0.0064, 0.7043], ["Hf", 0.014, 0.4753, 0.809], ["O", 0.7081, 0.0396, 0.9031], ["O", 0.9334, 0.3565, 0.9017], ["O", 0.4301, 0.6497, 0.7773], ["O", 0.8194, 0.6735, 0.6724], ["Hf", 0.8598, 0.1247, 0.8135], ["Hf", 0.3738, 0.4806, 0.7435], ["O", 0.5711, 0.6258, 0.7264], ["O", 0.9033, 0.6366, 0.9034], ["O", 0.4023, 0.2933, 0.9114], ["Hf", 0.5042, 0.2105, 0.9378], ["O", 0.6766, 0.3087, 0.9064], ["O", 0.4405, 0.3213, 0.7256], ["Hf", 0.6476, 0.4345, 0.8153], ["Al", 0.4799, 0.3246, 0.6865], ["O", 0.8485, 0.1687, 0.6732], ["Al", 0.0126, 0.0093, 0.8673], ["O", 0.0334, 0.0073, 0.6719], ["Al", 0.3239, 0.3822, 0.935], ["O", 0.9319, 0.1217, 0.8602], ["O", 0.8363, 0.7793, 0.7412], ["Al", 0.5021, 0.0722, 0.8207], ["O", 0.8401, 0.1623, 0.9624], ["Hf", 0.8155, 0.0039, 0.9354], ["O", 0.6948, 0.1937, 0.7221], ["Hf", 0.3276, 0.8619, 0.9345], ["Hf", 0.8083, 0.3792, 0.7037], ["O", 0.0655, 0.6505, 0.8414], ["O", 0.4888, 0.0217, 0.9626], ["O", 0.9985, 0.5002, 0.9624], ["Hf", 0.6491, 0.7503, 0.7673], ["O", 0.9448, 0.9468, 0.9053], ["O", 0.3284, 0.0137, 0.8424], ["Hf", 0.0055, 0.8234, 0.9324], ["O", 0.1741, 0.3525, 0.7243], ["O", 0.9826, 0.9764, 0.9624], ["Al", 0.933, 0.6735, 0.8624], ["Hf", 0.1531, 0.5064, 0.6979], ["O", 0.4889, 0.4781, 0.6705], ["O", 0.1749, 0.8259, 0.6685], ["O", 0.8422, 0.4804, 0.7913], ["O", 0.897, 0.3279, 0.8435], ["O", 0.3632, 0.9954, 0.7336], ["O", 0.1882, 0.1692, 0.8628], ["Hf", 0.3825, 0.1641, 0.7596], ["O", 0.585, 0.2307, 0.8502], ["O", 0.673, 0.8468, 0.9607], ["O", 0.6752, 0.8503, 0.6741], ["O", 0.1458, 0.3331, 0.6692], ["O", 0.1787, 0.3236, 0.9613], ["O", 0.9546, 0.2917, 0.7864], ["O", 0.3264, 0.3271, 0.7767], ["O", 0.7988, 0.9357, 0.7882], ["O", 0.0875, 0.7879, 0.7289], ["O", 0.4351, 0.3457, 0.8368], ["O", 0.1756, 0.4206, 0.8334], ["O", 0.6852, 0.3488, 0.9638], ["Hf", 0.2012, 0.9525, 0.7027], ["O", 0.3859, 0.9049, 0.7986], ["Hf", 0.9998, 0.9684, 0.7686], ["O", 0.9904, 0.4894, 0.729], ["O", 0.7632, 0.5544, 0.8481], ["O", 0.3334, 0.7066, 0.96], ["Al", 0.7359, 0.6634, 0.7078], ["Hf", 0.7349, 0.2, 0.8752], ["O", 0.9823, 0.7921, 0.7892], ["O", 0.9789, 0.4798, 0.6696], ["O", 0.213, 0.0291, 0.7859], ["Hf", 0.1691, 0.8456, 0.8153], ["O", 0.4267, 0.0544, 0.9057], ["O", 0.3374, 0.1599, 0.6712], ["O", 0.859, 0.6624, 0.9611], ["O", 0.0143, 0.8607, 0.8508], ["O", 0.8669, 0.0496, 0.7265], ["Hf", 0.2404, 0.2853, 0.8185], ["O", 0.6594, 0.0598, 0.8316], ["Hf", 0.3632, 0.7916, 0.7592], ["O", 0.1422, 0.6686, 0.7824], ["O", 0.636, 0.578, 0.7887], ["O", 0.4785, 0.4828, 0.9595], ["O", 0.7612, 0.5191, 0.7243]]}, "definitions": "The barrier for holes is the channel's valence edge less the insulator's, and that for electrons is the insulator's conduction edge less the channel's. By our own rule, the glass's valence edge passes over one filled level for every 20 anions, which in oxides usually puts it 0.2 to 0.7 eV under the highest, and with nitrogen can put it further. Its conduction edge passes over up to as many empty levels that are spread over fewer than ten atoms.", "run_times": ["r²SCAN and HSE06 on the channel's crystal (8 atoms): 8 s on 16 vCPUs (Intel Xeon).", "melt, quench and vibrations of the glass with PET-MAD, 6 runs (116 atoms): 1,861 to 2,797 s each on 4 vCPUs (AMD EPYC).", "r²SCAN relaxation of the glass in the DFT code, 6 runs (116 atoms): 190 to 754 s each on 16 vCPUs (AMD EPYC, Intel Xeon).", "levels of the glass in the DFT code, once with HSE06 and twice with dielectric-dependent PBE0, 6 runs (116 atoms): 586 to 992 s each on 16 vCPUs (AMD EPYC, Intel Xeon).", "melt and quench of the insulator on the channel with PET-MAD, 10 runs (267 atoms): 998 to 1,967 s each on 16 vCPUs (AMD EPYC).", "r²SCAN relaxation of the stack in the DFT code, 10 runs (363 atoms): 202 to 383 s each on 16 vCPUs (AMD EPYC, Intel Xeon)."]}